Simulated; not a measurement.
{"formula": "BaMn2As2", "space_group": "I4/mmm", "property": "the gap in a hybrid made for molecules, with unscreened exchange at long range", "method": {"name": "a long-range corrected hybrid, starting from the crystal as relaxed in r²SCAN", "program": "dft", "settings": {"hybrid": "CAM-B3LYP"}, "run_in": "CAM-B3LYP", "as_run": ["The DFT code calculated the crystal as relaxed in r²SCAN, with no atom moved and in its magnetic order, in CAM-B3LYP, which has 19% exact exchange at short range and 65% at long range, with parameters fitted to molecules."], "in_general": "CAM-B3LYP (Yanai et al., 2004) and LC-ωPBE (Vydrov and Scuseria, 2006) lack a crystal's screening. Spin–orbit coupling and zero-point motion are left out. Allowing for those, in our tests CAM-B3LYP's gaps were 1 to 3 eV too wide in semiconductors and main-group oxides, and LC-ωPBE's 4 to 5, reaching 5 and 7 with partly filled d shells. CAM-B3LYP was within about 1 eV in alkali halides and alkaline-earth fluorides. The DFT code gives the levels and the moments. Our own scripts find the band edges, taking levels between the k-mesh's points from a like hybrid of shorter range."}, "notes": ["The DFT code calculated the crystal as relaxed in r²SCAN, with no atom moved and in its magnetic order, in CAM-B3LYP, which has 19% exact exchange at short range and 65% at long range, with parameters fitted to molecules."], "structure": {"cell": {"a": 4.162, "c": 13.491}, "sites": [["Ba", "2a", 0, 0, 0], ["Mn", "4d", 0, 0.5, 0.25], ["As", "4e", 0, 0, 0.3593]], "relaxed_in": "r²SCAN", "starting_structure": "a calculated one from the Materials Project"}, "values": {"band_gap_by_CAM-B3LYP_in_eV": 3.56}, "notes_on_the_results": {"notes": ["Band gap (CAM-B3LYP): 3.56 eV, indirect, from Γ to the zone-boundary point k = (0, 0, 1). The least direct gap is 3.87 eV, at a point near k = (0, 0, 0.89). r²SCAN's own gap is 0.59 eV, from Γ to a point near k = (0, 0, 0.65), and its least direct gap is 0.79 eV. Here k is in the reciprocal axes of the conventional cell.", "Moments in CAM-B3LYP: Mn 4.17 (3.94 before) μB, with a net moment of 0.00 μB per formula unit."]}, "run_times": {"this_calculation": ["CAM-B3LYP single point (5 atoms, 75 k-points, spin-polarised): 80 s on 16 vCPUs (Intel Xeon).", "The DFT code, double-range-separated hybrid single point with band energies, 2 runs (5 atoms, 75 k-points, spin-polarised): 79 s (bands at 2 k-points) and 1.7 min (bands at 4 k-points) on 16 vCPUs.", "Together these used 69 vCPU-minutes."]}}